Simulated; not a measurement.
{"formula": "Ba4Pd3Si", "space_group": "Pmm2", "property": "relaxed structure and formation energy", "method": {"name": "r²SCAN", "program": "dft", "known_error": "On alloys and other crystals with few anions or none in our tests, it missed measured formation enthalpies by 0.05 eV per atom and volumes by 1.5% on average. Its competing phases and elements may have used any of our builds. Put on one zero, their energies agreed within 0.13 meV per atom in nine of ten, but about one magnetic run in fifty ended in another state."}, "notes": ["A learned potential took the relaxation's first steps, and DFT finished it. No distortion of lower symmetry was looked for, except any that an order of spins or orbitals brings, so the crystal may be unstable against one.", "The hull is built from a list of measured and predicted phases of these elements, in the same method. Most of those were relaxed by a learned potential and then loosely by DFT, which in a few left the potential's cell as it was.", "In our tests the cohesive energies of 22 transition metals missed by 0.4 eV per atom on average, and a compound carries its elements' errors in proportion.", "The states at the Fermi level are averaged over about 0.1 eV.", "A label such as Ba1 counts that element's sites, in the structure's order.", "The formation energy is relative to bcc Ba, fcc Pd (ferromagnetic in r²SCAN, unlike the real metal; the moments lower that metal by about 10 meV per Pd atom) and diamond Si.", "Our list of phases has no other structure of this formula, so none was compared."], "values": {"formation_energy_eV_per_atom": -0.547, "energy_above_hull_meV_per_atom": 71, "cohesive_energy_eV_per_atom": 3.69, "band_gap_eV": 0.0, "states_at_fermi_level_per_eV_per_atom": 0.5, "unenhanced_sommerfeld_coefficient_mJ_per_K2_per_mol_of_atoms": 1.19, "density_g_per_cm3": 5.87, "volume_Å3_per_atom": 31.69, "magnetic_order": "none", "dimensions_of_bonding": 3, "is_polar": true, "nearest_neighbours_Å": {"Pd–Si": 2.49, "Pd–Pd": 2.79, "Ba–Pd": 3.13, "Ba–Si": 3.2}, "neighbours": {"Ba1": "3 Pd (2 at 3.13 and 1 at 3.37 Å), 4 Si at 3.51 Å and 6 Ba (2 at 4.08 and 4 at 4.16 Å)", "Ba2": "7 Pd (2 at 3.33, 4 at 3.41 and 1 at 3.79 Å) and 6 Ba (2 at 3.96 and 4 at 4.15 Å)", "Ba3": "2 Si at 3.20 Å, 5 Pd (1 at 3.32 and 4 at 3.55 Å) and 6 Ba (2 at 4.08 and 4 at 4.15 Å)", "Ba4": "6 Pd (2 at 3.35 and 4 at 3.42 Å), 1 Si at 3.70 Å and 6 Ba (2 at 3.96 and 4 at 4.16 Å)", "Pd1 and Pd3": "2 Pd at 2.79 Å (113° apart) and 7 Ba at 3.32 to 3.42 Å", "Pd2": "2 Si at 2.49 Å (138° apart) and 7 Ba (2 at 3.13, 4 at 3.55 and 1 at 3.79 Å)", "Si": "2 Pd at 2.49 Å (138° apart) and 7 Ba (2 at 3.20, 4 at 3.51 and 1 at 3.70 Å)"}, "lowest_mixture_of_other_formulas": [{"formula": "Ba2Pd", "space_group": "R3m", "share_of_atoms": 0.375, "formation_energy_eV_per_atom": -0.452, "structure_is_from": "OQMD"}, {"formula": "BaPdSi", "space_group": "P2_13", "share_of_atoms": 0.375, "formation_energy_eV_per_atom": -0.803, "structure_is_from": "the Materials Project"}, {"formula": "BaPd", "space_group": "P6_3/mmc", "share_of_atoms": 0.25, "formation_energy_eV_per_atom": -0.589, "structure_is_from": "the Materials Project"}], "energy_above_that_mixture_meV_per_atom": 71}, "structure": {"cell": {"a": 4.655, "b": 4.704, "c": 11.577}, "sites": [["Ba", "1a", 0, 0, 0], ["Ba", "1b", 0, 0.5, 0.4941], ["Ba", "1c", 0.5, 0, 0.7103], ["Ba", "1d", 0.5, 0.5, 0.2177], ["Pd", "1a", 0, 0, 0.2907], ["Pd", "1b", 0, 0.5, 0.8218], ["Pd", "1c", 0.5, 0, 0.4237], ["Si", "1d", 0.5, 0.5, 0.8981]], "relaxed_in": "r²SCAN", "before_relaxation": {"source": "a calculated one from the Alexandria database", "space_group": "Pmm2", "cell": {"a": 4.611, "b": 4.745, "c": 11.868}, "sites": [["Ba", "1a", 0, 0, 0], ["Ba", "1b", 0, 0.5, 0.4928], ["Ba", "1c", 0.5, 0, 0.7135], ["Ba", "1d", 0.5, 0.5, 0.217], ["Pd", "1a", 0, 0, 0.2875], ["Pd", "1b", 0, 0.5, 0.8189], ["Pd", "1c", 0.5, 0, 0.4254], ["Si", "1d", 0.5, 0.5, 0.8999]]}}, "notes_on_the_results": {"notes": ["No lower state came from starting with parallel spins."]}, "run_times": {"relaxation_and_ground_state": ["The learned potential PET-MAD, first guess at the structure, which DFT may not use (8 atoms): 15 s on 4 vCPUs (AMD EPYC).", "r²SCAN single point, 5 runs (8 atoms): from 11 s (40 k-points, spin-polarised) to 28 s (384 k-points) on 4 vCPUs (AMD EPYC), summing to 90 s.", "r²SCAN relaxation (8 atoms, 168 k-points, 7 steps): 13 s on 16 vCPUs (AMD EPYC).", "r²SCAN single point with band energies (8 atoms, 196 k-points, bands at 186 k-points): 10 s on 16 vCPUs (AMD EPYC).", "Together these used 13 vCPU-minutes."]}}